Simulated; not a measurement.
{"formula": "Ti5Pd6Sn", "space_group": "Immm", "property": "magnetocrystalline anisotropy and orbital moments", "method": {"name": "r²SCAN with spin–orbit coupling, in the projected form, by second variation, summed by tetrahedra", "program": "dft", "known_error": "On 20 ferromagnetic metals in our tests, given their measured structures and orders, it had the measured easy direction for 16 and the anisotropy constant within a factor of two for 10, but another order can reverse its sign. r²SCAN has no unique form for spins that can tilt. On 60 random magnets with small cells, in the DFT code but with smearing, older PAW data and coarser k-meshes, the spin–orbit part in its multicollinear form, which we trust less, differed from the projected form's by a median of 21%, and had the other sign for 6. In the projected form, second variation came within 10% of self-consistent runs for 56 of the 58 of those that had both."}, "notes": ["The anisotropy field is 2K/M, the magnetic hardness is √(K/μ₀M²), and the bound on the energy product is for a coercivity as large as that field.", "The anisotropy is for 0 K, and includes the dipolar energy. We haven't tested the orbital moments against measurements.", "An element's sites are numbered as they come in the structure.", "The remaining notes are on the crystal's structure and ground state.", "r²SCAN can give a metal moments that are too large, or that the real one lacks, and can choose the wrong order."], "caution": "The crystal's structure or ground state is in some doubt; see the notes after the results.", "structure": {"cell": {"a": 4.059, "b": 7.695, "c": 12.175}, "sites": [["Ti", "2a", 0, 0, 0], ["Ti", "4i", 0, 0, 0.3242], ["Ti", "4j", 0.5, 0, 0.1629], ["Pd", "4h", 0, 0.2533, 0.5], ["Pd", "8l", 0, 0.2496, 0.1694], ["Sn", "2d", 0.5, 0, 0.5]], "relaxed_in": "r²SCAN", "starting_structure": "a calculated one from the Alexandria database"}, "values": {"anisotropy_constant_MJ_per_m3": 0.24, "anisotropy_energy_meV_per_magnetic_atom": 0.058, "easy_axis": "b", "hard_axis": "a", "direction_is_clear_of_the_k_point_error": true, "anisotropy_field_T": 2.0, "magnetic_hardness_parameter": 1.83, "bound_on_the_energy_product_kJ_per_m3": 18, "spin_magnetisation_T": 0.3, "orbital_moments_μB": {"spins along b": {"Ti1": -0.008, "Ti2": -0.012, "Ti3": -0.008, "Pd1": 0.006, "Pd2": 0.003, "Sn": -0.001}, "spins along c": {"Ti1": -0.002, "Ti2": -0.002, "Ti3": -0.006, "Pd1": 0.004, "Pd2": -0.003, "Sn": -0.002}}}, "ground_state": {"method": "r²SCAN", "program": "dft", "energy_above_hull_meV_per_atom": 45, "magnetic_order": "ferromagnetic", "kind_of_order_is_decided_in_this_method": false}, "notes_on_the_results": {"notes": ["Spin–orbit coupling is added to the collinear state by second variation. In r²SCAN the spin moments within atomic spheres are Ti1 0.56, Ti2 0.68, Ti3 0.89, Pd1 0.08, Pd2 0.05 μB.", "The easiest direction is b. Spins along c cost 0.058 meV per magnetic atom more, and along a, the hardest, 0.074. The barrier between the first two is K = 0.243 MJ/m³, to within about 0.040 from the k-points and how they are summed.", "In meV per magnetic atom, the energy along c less that along b is made of +0.049 from spin–orbit coupling in second variation with smearing, +0.012 from removing the smearing and −0.004 from the dipolar fields between the atoms (without a sample's shape). Half the change in each element's spin–orbit energy is Ti +0.007, Pd +0.044, Sn −0.003. That splits what two elements cause together equally between them, and would add up to the first part if second order were exact.", "Orbital moments are means over a site's atoms, projected on orthogonalised (Löwdin) atomic orbitals, in second variation, and positive where parallel to the atom's spin.", "The dipolar part is summed over the spin density of the run without spin–orbit coupling. It leaves out each atom's field on itself, taking an atom to be all the points that lie nearest to it.", "In its projected form, r²SCAN sees the spin density only along the direction that is being tested, so a tilt of the spins away from that direction has no exchange field.", "The finest k-mesh has 1,512 points. The directions' energies are summed on it by tetrahedra, which have no smearing but converge more slowly with the k-mesh. The density, the spin and orbital moments and the elements' shares have a Gaussian smearing of 0.1 eV. The PAW data and the cutoff, of 429 eV, are the defaults of the DFT code.", "The remaining notes are on the crystal's structure and ground state.", "The magnetic order is undecided, since the lowest states are too close to rank with confidence."]}, "run_times": {"this_property": ["r²SCAN single point (12 atoms, 189 k-points, spin-polarised): 37 s on 4 vCPUs (Intel Xeon).", "NumPy and SciPy, dipolar sum over the spin density: 5 s on 4 vCPUs (Intel Xeon).", "r²SCAN single point with force-theorem magnetic anisotropy, continued from the converged state (12 atoms, 189 k-points, 1,512-point k-mesh for the non-self-consistent bands, spin-polarised): 4.4 min on 4 vCPUs (Intel Xeon).", "Together these used 20 vCPU-minutes."]}}